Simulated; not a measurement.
{"formula": "Sc2InSn", "space_group": "P4/mmm", "property": "a calculation that gave no result", "of": {"calculation": "magnetocrystalline anisotropy", "settings": {"functional": "r2SCAN", "self-consistent": false}}, "method": {"name": "magnetocrystalline anisotropy, for the crystal as relaxed in r²SCAN", "program": "dft"}, "notes": ["The remaining notes are on the crystal's structure and ground state.", "r²SCAN can give a metal moments that are too large, or that the real one lacks, and can choose the wrong order."], "caution": "The crystal's structure or ground state is in some doubt; see the notes after the results.", "structure": {"cell": {"a": 4.527, "c": 4.368}, "sites": [["Sc", "2e", 0, 0.5, 0.5], ["In", "1a", 0, 0, 0], ["Sn", "1c", 0.5, 0.5, 0]], "relaxed_in": "r²SCAN", "starting_structure": "a calculated one from the Alexandria database"}, "ground_state": {"method": "r²SCAN", "program": "dft", "energy_above_hull_meV_per_atom": 61, "magnetic_order": "antiferromagnetic", "kind_of_order_is_decided_in_this_method": false}, "notes_on_the_results": {"notes": ["The anisotropy is not settled, since the spins' response to spin–orbit coupling could not be solved.", "The remaining notes are on the crystal's structure and ground state.", "The magnetic order is undecided, since the lowest states are too close to rank with confidence."]}, "run_times": {"this_calculation": ["r²SCAN single point with force-theorem magnetic anisotropy, stopped by an error (8 atoms, 216 k-points, spin-polarised): 16 s on 16 vCPUs (AMD EPYC)."]}}